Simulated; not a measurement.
{"formula": "Y5Ga3", "space_group": "P6_3/mcm", "property": "Bader charges", "method": {"name": "r²SCAN, with Bader's analysis of the density", "program": "our DFT code", "known_error": "In our tests on over 100 crystals, our DFT code's and VASP's mean charges of an element differed by 0.01 e in the median, and by about 0.3 e at most, in perchlorates, where our DFT code's match a calculation with all the electrons."}, "notes": ["Sites are numbered by element in the order of the structure's list, and are given only where an element's atoms differ by 0.05 e or more.", "A Bader charge is not an oxidation state: in a salt it's usually smaller, and in an alloy it also counts how the atoms share the space.", "Our own script averages the atoms' charges, and gives any maximum of the density on a bond between two like atoms of a non-metal or metalloid to those atoms.", "Electrons between the atoms, as in an electride, count as an atom's unless the density has a maximum there.", "The remaining notes are on the crystal's structure and ground state.", "A real form can lie above another if it is made at high pressure or temperature. DFT can also misrank two forms, as r²SCAN puts rutile above anatase, and hcp Co above bcc."], "caution": "The crystal's structure or ground state is in some doubt; see the notes after the results.", "values": {"mean_charges_e": {"Y": 1.42, "Ga": -2.36}, "charges_of_unlike_sites_e": {"Y1": 1.46, "Y2": 1.39}, "mean_basin_volumes_Å3": {"Y": 19.8, "Ga": 37.7}}, "structure": {"cell": {"a": 8.62, "c": 6.596}, "sites": [["Y", "4d", "1/3", "2/3", 0], ["Y", "6g", 0.2543, 0, 0.25], ["Ga", "6g", 0.6068, 0, 0.25]], "relaxed_in": "r²SCAN", "starting_structure": "a calculated one from the Materials Project"}, "ground_state": {"method": "r²SCAN", "program": "our DFT code", "energy_above_hull_meV_per_atom": 30, "magnetic_order": "ferromagnetic"}, "notes_on_the_results": {"notes": ["The remaining notes are on the crystal's structure and ground state.", "Another structure of this formula, a measured one (COD 1528255) in space group P4/ncc, lies 19 meV per atom below the crystal.", "DFT often gives a metal weak moments that the real one lacks, so this one's may not be real."]}, "run_times": {"this_property": ["Our DFT code, r²SCAN single point with Bader charges, 2 runs (16 atoms, 288 k-points, spin-polarised): 48 to 93 s each on 16 vCPUs (AMD EPYC)."]}}